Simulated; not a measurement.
{"formula": "Cs3CaSn2Br9", "space_group": "P-3m1", "property": "electric field gradients and quadrupole couplings", "method": {"name": "r²SCAN+rVV10", "program": "dft", "known_error": "In our tests on 74 crystals, 83 quadrupole couplings of various elements lay typically 10% from the measured ones, and within 25% four times in five, though small ones can be far off."}, "notes": ["The gradients are for atoms at rest. Vzz is the tensor's principal value of largest size. A coupling is the size of eQVzz/h, for the isotope's tabulated quadrupole moment Q (Stone, IAEA, INDC(NDS)-0833, 2021). A site's number counts its element's sites in the structure's order.", "Spin–orbit coupling is left out, which can move the gradients at and beside Sn. In our tests it moved some heavy elements' by next to nothing, and Bi's in Bi₂Se₃ by over half.", "The remaining notes are on the crystal's structure and ground state.", "The gap of a halide in r²SCAN+rVV10 is typically 25 to 35% too narrow, by our tests.", "With spin–orbit coupling a gap in r²SCAN+rVV10 is usually too narrow, so it needn't be nearer the real one than the gap without."], "structure": {"cell": {"a": 8.133, "c": 9.961}, "sites": [["Cs", "1a", 0, 0, 0], ["Cs", "2d", "1/3", "2/3", 0.3362], ["Ca", "1b", 0, 0, 0.5], ["Sn", "2d", "1/3", "2/3", 0.8321], ["Br", "3e", 0.5, 0, 0], ["Br", "6i", 0.1641, 0.8359, 0.6639]], "relaxed_in": "r²SCAN+rVV10", "starting_structure": "a calculated one from the Alexandria database"}, "values": {"sites": {"Cs1": {"Vzz_1e21_V_per_m2": -0.34, "asymmetry": 0.0, "isotope": "133Cs", "quadrupole_coupling_size_MHz": 0.028, "highest_NQR_line_MHz": 0.006}, "Cs2": {"Vzz_1e21_V_per_m2": 0.173, "asymmetry": 0.0, "isotope": "133Cs", "quadrupole_coupling_size_MHz": 0.014, "highest_NQR_line_MHz": 0.003}, "Ca": {"Vzz_1e21_V_per_m2": 0.023, "asymmetry": 0.0, "isotope": "43Ca", "quadrupole_coupling_size_MHz": 0.023, "highest_NQR_line_MHz": 0.005}, "Sn": {"Vzz_1e21_V_per_m2": 0.052, "asymmetry": 0.0}, "Br1": {"Vzz_1e21_V_per_m2": 22.8, "asymmetry": 0.01, "Vzz_axis": "towards a neighbouring Sn", "isotope": "79Br", "quadrupole_coupling_size_MHz": 170, "highest_NQR_line_MHz": 84.9}, "Br2": {"Vzz_1e21_V_per_m2": 13.7, "asymmetry": 0.0, "Vzz_axis": "along its bonds to Ca and Sn", "isotope": "79Br", "quadrupole_coupling_size_MHz": 103, "highest_NQR_line_MHz": 51.3}}}, "ground_state": {"method": "r²SCAN+rVV10", "program": "dft", "energy_above_hull_meV_per_atom": 18, "magnetic_order": "none"}, "notes_on_the_results": {"notes": ["By Löwdin's projections, Br1's p orbital along the axis of Vzz holds 1.63 electrons, and the two across it 1.89 each on average; Br2's p orbital along the axis of Vzz holds 1.72 electrons, and the two across it 1.87 each on average. These counts move charge from anions to cations, so they compare only between sites with like neighbours, and to about 0.03 electron. In our tests such counts followed large changes of a gradient, but not always those of about 10%."]}, "run_times": {"this_property": ["r²SCAN+rVV10 single point with electric field gradients (15 atoms, 100 k-points): 14 s on 16 vCPUs (Intel Xeon).", "r²SCAN+rVV10 single point (15 atoms, 100 k-points): 23 s on 16 vCPUs (Intel Xeon).", "Together these used 9.9 vCPU-minutes."]}}